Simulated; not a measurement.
{"formula": "SnSbTeSe2", "space_group": "P2_1/m", "property": "plasma frequency and Fermi velocity", "method": {"name": "r²SCAN+rVV10", "program": "The DFT code and BoltzTraP2 26.3.1", "known_error": "In our tests on 28 metals, its plasma frequencies missed the measured ones by 13% in the median and were mostly too high, most of all in the magnets Fe and FeSn, at 1.7 and 2.6 times the measured."}, "notes": ["BoltzTraP2 interpolated the bands from 1380 irreducible k-points. The sums over the Fermi surface are at 300 K, without spin–orbit coupling. The plasma frequency is Drude's, unscreened. All electrons are taken to have one mean free path λ, which isn't calculated. Correlations that make electrons heavier are left out."], "structure": {"cell": {"a": 7.103, "b": 3.989, "c": 11.396, "beta": 107.88}, "sites": [["Sn", "2e", 0.1341, 0.25, 0.1413], ["Sb", "2e", 0.2548, 0.25, 0.4929], ["Te", "2e", 0.0113, 0.25, 0.6845], ["Se", "2e", 0.506, 0.25, 0.352], ["Se", "2e", 0.7508, 0.25, 0.9853]], "relaxed_in": "r²SCAN+rVV10", "starting_structure": "a calculated one from the Alexandria database"}, "values": {"plasma_frequency_eV": 2.27, "rms_fermi_velocity_1e5_m_per_s": 4.25, "resistivity_times_mean_free_path_1e-16_ohm_m2": 43.9, "lowest_plasma_frequency_eV": 1.52, "highest_plasma_frequency_eV": 2.89, "resistivity_times_mean_free_path_along_best_axis_1e-16_ohm_m2": 28.2, "resistivity_times_mean_free_path_along_worst_axis_1e-16_ohm_m2": 87.4}, "ground_state": {"method": "r²SCAN+rVV10", "program": "dft", "energy_above_hull_meV_per_atom": 74, "magnetic_order": "none"}, "notes_on_the_results": {"notes": ["The plasma frequency is 2.89 eV along b, 2.18 at 7° from the normal to the bc plane and 1.52 at 7° from c, with a root mean square of 2.27. On their own k-mesh, these sums have 0.33 states per eV and atom at the Fermi level.", "The resistivity times λ is 28.2 × 10⁻¹⁶ Ω m² along b, 46.7 at 8° from a and 87.4 at 8° from the normal to the ab plane, with a harmonic mean of 43.9."]}, "run_times": {"this_property": ["r²SCAN+rVV10 single point with band energies, 7 runs (10 atoms, 150 k-points): from 17 s (bands at 72 k-points) to 59 s (bands at 1,380 k-points) on 16 vCPUs (AMD EPYC), summing to 3.4 min.", "BoltzTraP2, band interpolation and Boltzmann transport, 4 runs (10 atoms): from 3 s (3 bands, 72 irreducible k-points) to 9 s (3 bands, 1,380 irreducible k-points) on 4 vCPUs (AMD EPYC), summing to 18 s.", "Together these used 55 vCPU-minutes."]}}